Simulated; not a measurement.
{"formula": "Cu3VO6", "space_group": "Cmc2_1", "property": "spontaneous polarisation and its reversal", "method": {"name": "r²SCAN, by the Berry phase along a path from a relaxed non-polar structure, at 0 K", "program": "The DFT code, with our own scripts for that structure, the path, the branch and the barrier", "known_error": "In our tests on 22 ferroelectric phases, the polarisation at 0 K was typically 28% from the one measured at finite temperature and usually too high, by half or more in all five with barriers under 5 meV per atom. At worst it was 6.6 times the measured one in SrBi₂Ta₂O₉ and 3.5 times in Sn₂P₂S₆, or 1.9 and 2.3 times other published values, which we took up only after seeing those misses. No measurement tests the barrier or the field."}, "notes": ["Those differ slightly, which adds to the error of any difference between the runs, and can by itself fail a check.", "The polarisation by this route is the change from the reference, a non-polar structure halfway to the reversed crystal, on the one branch that the Berry phase follows over 8 points of a path from there to the crystal, which are interpolated and not relaxed. It is the charge that this route carries, and one that moves other atoms, or turns whole molecules, can give another size or the opposite sign.", "The reference was relaxed with its symmetry held, and is given with its own axes, origin and order of sites.", "The shifts of the crystal's sites run from the reference to the crystal, and are measured from the mean of the O atoms.", "The reference is the top of the path. Another route could be easier.", "Of three far references that were found, DFT was given only the one that a learned potential, PET-OMat, chose after relaxing each itself. No value here is the potential's.", "References were sought only in the cell of the crystal's magnetic order. An antipolar order that needs a larger cell wasn't tried, and could lie far lower, even below the crystal.", "The remaining notes are on the crystal's structure and ground state.", "r²SCAN can choose the wrong magnetic order, or give one to a crystal that really has none."], "caution": "Some of these results are doubtful; see the notes after them.", "structure": {"cell": {"a": 7.934, "b": 11.853, "c": 5.303}, "sites": [["Cu", "4a", 0, 0.0074, 0], ["Cu", "8b", 0.181, 0.3916, 0.13], ["V", "4a", 0, 0.3018, 0.5988], ["O", "4a", 0, 0.3374, 0.9235], ["O", "4a", 0, 0.4192, 0.3877], ["O", "8b", 0.1581, 0.0036, 0.7493], ["O", "8b", 0.1693, 0.2247, 0.5321]], "relaxed_in": "r²SCAN", "starting_structure": "a calculated one from the Alexandria database"}, "values": {"spontaneous_polarisation_μC_per_cm2": null, "switching_barrier_upper_bound_meV_per_atom": 60.9, "polar_well_depth_upper_bound_meV_per_atom": null, "ideal_switching_field_upper_bound_MV_per_cm": null, "polarisation_by_this_route_μC_per_cm2": 1.8, "its_components_along_the_axes_μC_per_cm2": {"c": -1.8}, "quanta_between_branches_μC_per_cm2": {"c": 34.1}, "shifts_along_the_polarisation_Å": {"Cu1": -0.55, "Cu2": 0.08, "V": 0.25, "O1": -0.1, "O2": -0.01, "O3": -0.55, "O4": 0.6}, "reference_band_gap_eV": 0.31, "reference_energy_above_the_crystal_meV_per_atom": 60.9, "reference_structure": {"space_group": "Cmcm", "cell": {"a": 7.952, "b": 12.38, "c": 5.466}, "sites": [["Cu", "4a", 0, 0, 0], ["Cu", "8g", 0.1867, 0.3995, 0.25], ["V", "4c", 0, 0.703, 0.25], ["O", "8f", 0, 0.3789, 0.0098], ["O", "8g", 0.1537, 0.0081, 0.25], ["O", "8g", 0.1726, 0.7811, 0.25]]}}, "ground_state": {"method": "r²SCAN", "program": "dft", "energy_above_hull_meV_per_atom": 64, "magnetic_order": "antiferromagnetic"}, "notes_on_the_results": {"notes": ["The polarisation is given as this route's and not as the crystal's, since the route carries so little charge for its barrier that a field is unlikely to drive it.", "No switching field is given, since the polarisation, as interpolated over 4 even steps, grows only slowly along part of the path, or falls there.", "The path has a gap at every point that was calculated.", "Another reference, in space group Cmcm, lies 20.0 meV per atom above the crystal. It gives no polarisation, since it came out with no gap, or one under 0.15 eV, which in a magnet may be a failing of the calculation.", "Another reference, in space group Cmcm, lies 201 meV per atom above the crystal. It gives no polarisation, since it came out with no gap, or one under 0.15 eV, which in a magnet may be a failing of the calculation.", "Another reference, in space group Cmcm, lies 352 meV per atom above the crystal. It gives no firm polarisation, since it came out with no gap, or one under 0.15 eV, which in a magnet may be a failing of the calculation. Followed across the little gap that is left, its path gives a polarisation of 69.9 μC/cm² along −c and a barrier of 352 meV per atom, which are too unsure to be given as values.", "The lowest reference did relax, but we give no depth for the polar well where a calculation on its route failed or is in doubt.", "The search went on to far references, which take a large shear, or a shift of over 1.2 Å for some atom or 0.56 Å as a root mean square, but any that DFT was given couldn't be relaxed, or changed too far as it relaxed.", "The remaining notes are on the crystal's structure and ground state.", "Without a U, the gap in r²SCAN of a compound with moments on an open d shell can be several times too narrow."]}, "run_times": {"this_property": ["r²SCAN relaxation, 8 runs (40 atoms, spin-polarised): from 25 s (48 k-points, 2 steps) to 3.1 min (72 k-points, 6 steps) on 16 vCPUs (AMD EPYC), summing to 10 min.", "r²SCAN single point, 6 runs (40 atoms, spin-polarised): from 26 s (80 k-points) to 1.8 min (168 k-points) on 16 vCPUs, summing to 5.5 min.", "r²SCAN single point with band energies, 7 runs (40 atoms, spin-polarised): from 37 s (80 k-points, bands at 25 k-points) to 1.8 min (180 k-points, bands at 120 k-points) on 16 vCPUs (AMD EPYC), summing to 8.6 min.", "r²SCAN single point with Berry-phase polarisation, 21 runs (40 atoms, 60 k-points, spin-polarised): 2.9 to 7.7 min each on 16 vCPUs (AMD EPYC), summing to 2.1 h.", "The learned potential PET-OMat, screening of polarisation-switching paths (40 atoms, 3 paths): 49 s on 4 vCPUs (AMD EPYC).", "r²SCAN relaxation, with its SCF unconverged (40 atoms, 48 k-points, spin-polarised, 13 steps): 47 min on 16 vCPUs (AMD EPYC).", "r²SCAN relaxation (40 atoms, 48 k-points, spin-polarised, 31 steps): 3.5 h on 16 vCPUs (AMD EPYC).", "Together these used 108 vCPU-hours."]}}